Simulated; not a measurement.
{"formula": "Rb4ZnH6", "space_group": "Cm", "property": "electric field gradients and quadrupole couplings", "method": {"name": "r²SCAN", "program": "dft", "known_error": "In our tests on 74 crystals, 83 quadrupole couplings of various elements lay typically 10% from the measured ones, and within 25% four times in five, though small ones can be far off."}, "notes": ["The gradients are for atoms at rest. Vzz is the tensor's principal value of largest size. A coupling is the size of eQVzz/h, for the isotope's tabulated quadrupole moment Q (Stone, IAEA, INDC(NDS)-0833, 2021). A site's number counts its element's sites in the structure's order.", "Our tests had no ²H.", "The remaining notes are on the crystal's structure and ground state.", "The gap in r²SCAN is typically 20 to 30% too narrow, by our tests."], "caution": "Some of these results are doubtful; see the notes after them.", "structure": {"cell": {"a": 12.063, "b": 5.874, "c": 8.271, "beta": 121.17}, "sites": [["Rb", "2a", 0, 0, 0], ["Rb", "2a", 0.2058, 0, 0.7104], ["Rb", "2a", 0.4184, 0, 0.4814], ["Rb", "2a", 0.7304, 0, 0.1119], ["Zn", "2a", 0.729, 0, 0.5053], ["H", "2a", 0.2538, 0, 0.0793], ["H", "2a", 0.4757, 0, 0.8593], ["H", "2a", 0.7257, 0, 0.7043], ["H", "2a", 0.8807, 0, 0.5491], ["H", "4b", 0.1561, 0.27, 0.3823]], "relaxed_in": "r²SCAN", "starting_structure": "a calculated one from the Alexandria database"}, "values": {"sites": {"Rb1": {"Vzz_1e21_V_per_m2": 4.75, "asymmetry": 0.75, "isotope": "87Rb", "quadrupole_coupling_size_MHz": 15.3, "highest_NQR_line_MHz": 8.36}, "Rb2": {"Vzz_1e21_V_per_m2": -3.83, "asymmetry": 0.85, "isotope": "87Rb", "quadrupole_coupling_size_MHz": 12.3, "highest_NQR_line_MHz": 6.87}, "Rb3": {"Vzz_1e21_V_per_m2": -5.75, "asymmetry": 0.24, "isotope": "87Rb", "quadrupole_coupling_size_MHz": 18.6, "highest_NQR_line_MHz": 9.38}, "Rb4": {"Vzz_1e21_V_per_m2": 3.78, "asymmetry": 0.27, "isotope": "87Rb", "quadrupole_coupling_size_MHz": 12.2, "highest_NQR_line_MHz": 6.17}, "Zn": {"Vzz_1e21_V_per_m2": -1.95, "asymmetry": 0.32, "Vzz_axis": "along b", "isotope": "67Zn", "quadrupole_coupling_size_MHz": 5.76, "highest_NQR_line_MHz": 1.69}, "H1": {"Vzz_1e21_V_per_m2": 0.042, "asymmetry": 0.46, "isotope": "2H", "quadrupole_coupling_size_MHz": 0.0029, "highest_NQR_line_MHz": 0.0025}, "H2": {"Vzz_1e21_V_per_m2": 0.103, "asymmetry": 0.19, "isotope": "2H", "quadrupole_coupling_size_MHz": 0.0071, "highest_NQR_line_MHz": 0.0057}, "H3": {"Vzz_1e21_V_per_m2": 0.61, "asymmetry": 0.03, "isotope": "2H", "quadrupole_coupling_size_MHz": 0.042, "highest_NQR_line_MHz": 0.032}, "H4": {"Vzz_1e21_V_per_m2": 0.63, "asymmetry": 0.0, "isotope": "2H", "quadrupole_coupling_size_MHz": 0.043, "highest_NQR_line_MHz": 0.032}, "H5": {"Vzz_1e21_V_per_m2": 0.7, "asymmetry": 0.11, "isotope": "2H", "quadrupole_coupling_size_MHz": 0.048, "highest_NQR_line_MHz": 0.037}}}, "ground_state": {"method": "r²SCAN", "program": "dft", "energy_above_hull_meV_per_atom": 55, "magnetic_order": "none"}, "notes_on_the_results": {"notes": ["Where the asymmetry is near 1, Vzz's sign and axis say little.", "The remaining notes are on the crystal's structure and ground state.", "The crystal's relaxation began in space group Cc with 22 atoms in the primitive cell, and ended within 0.03 Å of the higher symmetry of space group Cm."]}, "run_times": {"this_property": ["r²SCAN single point with electric field gradients (11 atoms, 180 k-points): 28 s on 4 vCPUs (Intel Xeon)."]}}